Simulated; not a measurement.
{"formula": "Ca3Zn9Ga2", "space_group": "Immm", "property": "Bader charges", "method": {"name": "r²SCAN, with Bader's analysis of the density", "program": "our DFT code", "known_error": "In our tests on over 100 crystals, our DFT code's and VASP's mean charges of an element differed by 0.01 e in the median, and by about 0.3 e at most, in perchlorates, where our DFT code's match a calculation with all the electrons."}, "notes": ["Sites are numbered by element in the order of the structure's list, and are given only where an element's atoms differ by 0.05 e or more.", "A Bader charge is not an oxidation state: in a salt it's usually smaller, and in an alloy it also counts how the atoms share the space.", "Our own script averages the atoms' charges, and gives any maximum of the density on a bond between two like atoms of a non-metal or metalloid to those atoms.", "Electrons between the atoms, as in an electride, count as an atom's unless the density has a maximum there."], "values": {"mean_charges_e": {"Ca": 1.36, "Zn": -0.37, "Ga": -0.37}, "charges_of_unlike_sites_e": {"Ca1": 1.39, "Ca2": 1.34, "Zn1": -0.26, "Zn2": -0.34, "Zn3": -0.42}, "mean_basin_volumes_Å3": {"Ca": 13.9, "Zn": 19.3, "Ga": 20.2}}, "structure": {"cell": {"a": 4.279, "b": 9.375, "c": 12.753}, "sites": [["Ca", "2a", 0, 0, 0], ["Ca", "4i", 0, 0, 0.3031], ["Zn", "2d", 0.5, 0, 0.5], ["Zn", "8l", 0, 0.2811, 0.1324], ["Zn", "8l", 0, 0.3619, 0.3333], ["Ga", "4h", 0, 0.2053, 0.5]], "relaxed_in": "r²SCAN", "starting_structure": "a calculated one from the Alexandria database"}, "ground_state": {"method": "r²SCAN", "program": "our DFT code", "energy_above_hull_meV_per_atom": 52, "magnetic_order": "none"}, "run_times": {"this_property": ["Our DFT code, r²SCAN single point with Bader charges (14 atoms, 400 k-points): 18 s on 16 vCPUs (AMD EPYC)."]}}